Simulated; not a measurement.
{"material": "amorphous Al₇₅Mg₁₉Si₆ oxide", "family": "silicate, aluminate and oxynitride glasses", "design": {"Al": 75, "Mg": 19, "Sr": 0, "La": 0, "Y": 0, "Sc": 0, "Ta": 0, "Ti": 0, "nitrogen": 0}, "nominal_atomic_percent": {"Al": 30.8, "Mg": 7.8, "Si": 2.46, "O": 58.93}, "method": "A learned potential (a NEP fitted to r²SCAN) cooled 16 melts of about 399 atoms from 3336 K at 7 K/ps in LAMMPS. Anions were kept from pairing in the melts, and any percentage of N in the name is of the anions. The densities and neighbours are the potential's, at 300 K, over the 16 that stayed amorphous. The mean coordination counts the anions around a cation, which lie within 2.4 Å of Al, 2.7 Å of Mg and 2.1 Å of Si. The neighbours are counted in the same way. The rest are means over small cells, which the potential quenched faster. r²SCAN in the DFT code relaxed the atoms without spin, in a cell whose volume the potential had set, and HSE06 was run on the result. A gap lies between a cell's highest filled and lowest empty levels at Γ, so tail and defect states count. The formation energy is from the elements' crystals and O₂ and N₂ molecules, with no correction. The quench is many orders of magnitude faster than any real melt's, and the glass has no hydrogen or pores, so a deposited film may be denser or lighter. This composition may crystallise or unmix when it is really melted.", "check_against_measurements": {"summary": "This method's density was compared with 56 measurements on bulk silicate, aluminate and oxynitride glasses, of which 23 were new after the potential's last refit. It was 4% low on average and 11% low at worst, in the only glass with Ta, and a change between two glasses was off by 3.7% (root mean square). Only one glass had Ti, and every one with nitrogen also had Mg, Sr, Sc, Y or La. The number density is the same quantity over the known mean mass, so it has the same errors. No deposited film was compared, and nor was any gap, formation energy or coordination number.", "properties": {"density": {"bar": "met", "least_change_taken_as_resolved": "8%"}, "number density": {"bar": "met", "least_change_taken_as_resolved": "8%"}}}, "density_g_per_cm3": {"mean": 2.864, "standard_error": 0.012}, "atoms_per_nm3": {"mean": 84.838, "standard_error": 0.359}, "mean_coordination": {"mean": 4.426, "standard_error": 0.012}, "formation_energy_ev_per_atom": {"mean": -3.066, "standard_error": 0.005}, "r2scan_gap_ev": {"mean": 3.975, "standard_error": 0.049}, "hse06_gap_ev": {"mean": 5.046, "standard_error": 0.051}, "each_glass_density_g_per_cm3": [2.868, 2.853, 2.808, 2.827, 2.864, 2.925, 2.849, 2.906, 2.861, 2.965, 2.851, 2.799, 2.834, 2.79, 2.906, 2.912], "neighbours": {"Al": {"O": {"number": 4.336, "distance_angstrom": 1.813}}, "Mg": {"O": {"number": 4.898, "distance_angstrom": 2.098}}, "Si": {"O": {"number": 4.051, "distance_angstrom": 1.641}}}, "small_cells": {"asked": 6, "relaxed": 6, "with_hse06": 6, "whose_relaxation_ended_early": 0, "with_crystalline_order": 0}, "run_times": ["a learned potential's quench at 7 K/ps in LAMMPS, 4 melts to a run, 4 runs (397 to 402 atoms): 3,719 to 5,230 s each on 4 vCPUs (AMD EPYC).", "a learned potential's quench of 6 small cells in LAMMPS (78 atoms): 343 s on 4 vCPUs (AMD EPYC).", "r²SCAN relaxation, 6 runs (78 atoms): 10 to 30 s each on 16 vCPUs (AMD EPYC, Intel Xeon).", "r²SCAN single point, 6 runs (78 atoms): 5 to 10 s each on 16 vCPUs (AMD EPYC).", "HSE06 single point, 6 runs (78 atoms): 11 to 23 s each on 16 vCPUs (AMD EPYC, Intel Xeon)."]}